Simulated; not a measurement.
{"formula": "ZnP4O11", "space_group": "P2_1/c", "property": "Bader charges", "method": {"name": "r²SCAN, with Bader's analysis of the density", "program": "our DFT code", "known_error": "In our tests on over 100 crystals, our DFT code's and VASP's mean charges of an element differed by 0.01 e in the median, and by about 0.3 e at most, in perchlorates, where our DFT code's match a calculation with all the electrons."}, "notes": ["Sites are numbered by element in the order of the structure's list, and are given only where an element's atoms differ by 0.05 e or more.", "A Bader charge is not an oxidation state: in a salt it's usually smaller, and in an alloy it also counts how the atoms share the space.", "Our own script averages the atoms' charges, and gives any maximum of the density on a bond between two like atoms of a non-metal or metalloid to those atoms.", "The remaining notes are on the crystal's structure and ground state.", "The gap in r²SCAN is typically 20 to 30% too narrow, by our tests."], "values": {"mean_charges_e": {"Zn": 1.54, "P": 3.88, "O": -1.55}, "charges_of_unlike_sites_e": {"O1": -1.49, "O2": -1.5, "O3": -1.52, "O4": -1.5, "O5": -1.59, "O6": -1.6, "O7": -1.53, "O8": -1.53, "O9": -1.61, "O10": -1.59, "O11": -1.59}, "mean_basin_volumes_Å3": {"Zn": 8.4, "P": 2.9, "O": 16.4}}, "structure": {"cell": {"a": 5.328, "b": 22.305, "c": 7.438, "beta": 110.21}, "sites": [["Zn", "4e", 0.006, 0.114, 0.3694], ["P", "4e", 0.3058, 0.072, 0.8105], ["P", "4e", 0.321, 0.6784, 0.5544], ["P", "4e", 0.3884, 0.6953, 0.9685], ["P", "4e", 0.3996, 0.0356, 0.2062], ["O", "4e", 0.0703, 0.0756, 0.6371], ["O", "4e", 0.0845, 0.6551, 0.4036], ["O", "4e", 0.1763, 0.6839, 0.0494], ["O", "4e", 0.214, 0.0448, 0.3108], ["O", "4e", 0.229, 0.0455, 0.9789], ["O", "4e", 0.2506, 0.6939, 0.736], ["O", "4e", 0.3416, 0.5663, 0.2509], ["O", "4e", 0.3601, 0.1615, 0.4777], ["O", "4e", 0.4272, 0.1359, 0.881], ["O", "4e", 0.4462, 0.5367, 0.7027], ["O", "4e", 0.4621, 0.7339, 0.5013]], "relaxed_in": "r²SCAN", "starting_structure": "a measured one from the Crystallography Open Database"}, "ground_state": {"method": "r²SCAN", "program": "our DFT code", "energy_above_hull_meV_per_atom": 0, "magnetic_order": "none"}, "notes_on_the_results": {"notes": ["The basins leave out 4% of the cell, where the density is under 0.001 electrons per bohr³."]}, "run_times": {"this_property": ["Our DFT code, r²SCAN single point with Bader charges (64 atoms, 48 k-points): 1.7 min on 16 vCPUs (AMD EPYC)."]}}